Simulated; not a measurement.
{"material": "amorphous Ta₀.₆P₀.₄O₂.₅ on Si", "family": "amorphous insulators on silicon, germanium and other cubic channels", "design": {"channel": "Si", "host": "Ta", "guest": "P", "share": 0.4, "nitrogen": 0}, "what": "one cell of amorphous Ta₀.₆P₀.₄O₂.₅", "formula": "Ta18O75P12", "method": "Quenched from the melt with the learned potential PET-MAD, which also gave the vibrations, and relaxed with its cell in r²SCAN (our DFT code). The gap with vibrations is from one snapshot, so its difference from the gap at rest is noisy. A gap is at Γ. It passes over one filled level for every 20 anions, and up to as many empty ones that are spread over fewer than ten atoms. The optical permittivity is from r²SCAN in VASP.", "check_against_measurements": {"summary": "This method failed its check, against internal photoemission from one group on 12 channels and photoemission from seven groups on silicon. Between channels, a change in the insulator's conduction edge over the channel's valence edge was 0.68 eV off (root mean square), where 0.5 was allowed and predicting no change gives 0.70. A change of insulator was 0.69 eV off for electrons, against 0.64, and 0.87 for holes, against 0.92. Without silica, both were about twice as far off as predicting no change. Against internal photoemission, the conduction edges of insulators other than silica lay 0.5 eV too low on silicon, on average, and 0.5 eV too high on germanium. Barriers for holes were 0.7 eV too high on average, and Al₂O₃'s and HfO₂'s on silicon 0.9 to 2.3 eV too high. Nine of the alloy channels weren't compared, SiGe among them. The channel's gap, which the barrier for electrons subtracts, is unchecked, as are the density, the permittivity and the bonds.", "properties": {}}, "caveats": ["By our own rule, a cell is partly crystallised if its cations' strongest Bragg peak is over half a perfect crystal's. Glassy ones have 0.15 to 0.4 of it, and some lie between.", "The hybrid's gaps of these glasses can miss those of real films by about 2 eV either way. Silica's is 9.9 eV against a measured 8.9 (Afanas'ev and Stesmans, 2000)."], "quench_ps": 13.8, "partly_crystallised": false, "density_g_cm3": 4.881, "optical_permittivity_zz": 3.189, "gap_ev": {"r2scan": 3.922, "hse06": 5.037, "dielectric_dependent_pbe0": 6.423, "dielectric_dependent_pbe0_with_vibrations": 6.218}, "cations": {"P": {"anions_around": 4.0, "median_bond_angstrom": 1.534}, "Ta": {"anions_around": 5.833, "median_bond_angstrom": 1.972}}, "largest_force_left_ev_angstrom": 0.064, "structure_from_learned_potential": {"lattice_angstrom": [[11.776, 0.0, 0.0], [0.0, 11.776, 0.0], [0.0, 0.0, 11.776]], "sites_fractional": [["O", 0.4665, 0.2785, 0.8372], ["P", 0.3035, 0.5746, 0.2837], ["Ta", 0.1519, 0.7765, 0.407], ["O", 0.5747, 0.7019, 0.5072], ["P", 0.5196, 0.2986, 0.7206], ["P", 0.2425, 0.1624, 0.2166], ["O", 0.7545, 0.4347, 0.7943], ["O", 0.0913, 0.9267, 0.4207], ["O", 0.6507, 0.712, 0.9199], ["O", 0.2855, 0.3476, 0.4819], ["O", 0.2829, 0.1813, 0.8967], ["O", 0.435, 0.2271, 0.6462], ["O", 0.7028, 0.9389, 0.804], ["Ta", 0.3559, 0.8977, 0.2087], ["O", 0.4101, 0.6647, 0.6567], ["O", 0.5622, 0.0812, 0.4813], ["P", 0.6767, 0.0256, 0.4996], ["Ta", 0.5711, 0.6783, 0.2324], ["P", 0.6477, 0.634, 0.0252], ["Ta", 0.1134, 0.455, 0.6974], ["O", 0.3304, 0.4429, 0.301], ["O", 0.1304, 0.4557, 0.864], ["O", 0.7611, 0.1889, 0.913], ["O", 0.0996, 0.9835, 0.9864], ["O", 0.8189, 0.0236, 0.1742], ["P", 0.7159, 0.4645, 0.3842], ["Ta", 0.1217, 0.7058, 0.1092], ["O", 0.2797, 0.0892, 0.6736], ["O", 0.4281, 0.502, 0.4815], ["O", 0.6395, 0.2497, 0.7125], ["O", 0.3635, 0.2058, 0.2315], ["O", 0.9393, 0.1271, 0.013], ["O", 0.5455, 0.0733, 0.7965], ["O", 0.6301, 0.6093, 0.7139], ["O", 0.8419, 0.5514, 0.6611], ["Ta", 0.9971, 0.4723, 0.9502], ["O", 0.0318, 0.8352, 0.7944], ["Ta", 0.9642, 0.967, 0.079], ["Ta", 0.7524, 0.6099, 0.8227], ["O", 0.2331, 0.0385, 0.2659], ["O", 0.1792, 0.3181, 0.666], ["O", 0.6561, 0.8925, 0.5192], ["O", 0.837, 0.5272, 0.3964], ["Ta", 0.9159, 0.5961, 0.5186], ["Ta", 0.2518, 0.1981, 0.5608], ["O", 0.646, 0.5411, 0.3017], ["O", 0.7352, 0.3459, 0.3485], ["O", 0.2394, 0.7511, 0.5544], ["O", 0.9019, 0.5826, 0.8968], ["Ta", 0.2464, 0.0467, 0.9779], ["O", 0.7045, 0.6941, 0.1287], ["O", 0.1507, 0.2185, 0.2917], ["O", 0.6214, 0.1597, 0.271], ["O", 0.4786, 0.317, 0.3898], ["O", 0.8531, 0.9058, 0.9702], ["Ta", 0.7072, 0.0978, 0.7737], ["O", 0.3489, 0.1363, 0.452], ["Ta", 0.4778, 0.1453, 0.3468], ["Ta", 0.3897, 0.1211, 0.7896], ["O", 0.6652, 0.7772, 0.3374], ["O", 0.2034, 0.1694, 0.0943], ["O", 0.9299, 0.1521, 0.3417], ["Ta", 0.7831, 0.1447, 0.2618], ["O", 0.3566, 0.003, 0.0836], ["O", 0.0273, 0.4886, 0.5581], ["O", 0.8153, 0.747, 0.7665], ["O", 0.9594, 0.4043, 0.7587], ["O", 0.2389, 0.5536, 0.6496], ["O", 0.2431, 0.8106, 0.1143], ["O", 0.0174, 0.7083, 0.4854], ["P", 0.1034, 0.7276, 0.8081], ["O", 0.707, 0.5296, 0.9781], ["Ta", 0.0714, 0.0783, 0.3557], ["O", 0.2471, 0.5897, 0.1702], ["O", 0.9994, 0.8076, 0.0919], ["O", 0.2349, 0.6135, 0.384], ["O", 0.8256, 0.3386, 0.603], ["O", 0.6566, 0.4865, 0.502], ["O", 0.5316, 0.607, 0.0811], ["O", 0.7948, 0.2396, 0.1223], ["O", 0.0556, 0.6314, 0.7374], ["O", 0.0296, 0.9981, 0.2185], ["O", 0.2889, 0.8321, 0.3394], ["Ta", 0.5386, 0.5629, 0.5956], ["P", 0.6768, 0.771, 0.4666], ["P", 0.2813, 0.6775, 0.6508], ["O", 0.1265, 0.7005, 0.9327], ["O", 0.0454, 0.5477, 0.0778], ["O", 0.9134, 0.3337, 0.9798], ["O", 0.1171, 0.1417, 0.503], ["O", 0.7264, 0.0677, 0.6098], ["O", 0.3356, 0.9819, 0.8603], ["O", 0.8753, 0.049, 0.7688], ["P", 0.8499, 0.2197, 0.0047], ["P", 0.3837, 0.3987, 0.4177], ["O", 0.0893, 0.7284, 0.2681], ["O", 0.7887, 0.7252, 0.5084], ["P", 0.8405, 0.416, 0.6984], ["O", 0.756, 0.0384, 0.4007], ["Ta", 0.8605, 0.8972, 0.8166], ["O", 0.4533, 0.0004, 0.2922], ["O", 0.5145, 0.4225, 0.6811], ["O", 0.2339, 0.7405, 0.7607], ["O", 0.4882, 0.8092, 0.1864], ["O", 0.4252, 0.6253, 0.2866]]}, "structure_after_r2scan": {"lattice_angstrom": [[11.773, 0.342, 0.01], [0.342, 11.522, -0.254], [0.01, -0.254, 12.126]], "sites_fractional": [["O", 0.4483, 0.3044, 0.8297], ["P", 0.3052, 0.5625, 0.2788], ["Ta", 0.1457, 0.7729, 0.4008], ["O", 0.5727, 0.7072, 0.5063], ["P", 0.5082, 0.3098, 0.7186], ["P", 0.2449, 0.1631, 0.2245], ["O", 0.7579, 0.4389, 0.7779], ["O", 0.0802, 0.9293, 0.4137], ["O", 0.6409, 0.7071, 0.9263], ["O", 0.2891, 0.3485, 0.4856], ["O", 0.2831, 0.1929, 0.9108], ["O", 0.4329, 0.23, 0.6463], ["O", 0.6986, 0.9548, 0.8236], ["Ta", 0.3507, 0.892, 0.2129], ["O", 0.4031, 0.6751, 0.6465], ["O", 0.5693, 0.0895, 0.4813], ["P", 0.6854, 0.0311, 0.5014], ["Ta", 0.5711, 0.6614, 0.2266], ["P", 0.644, 0.6189, 0.0199], ["Ta", 0.1167, 0.4599, 0.7011], ["O", 0.3324, 0.4302, 0.3053], ["O", 0.1272, 0.4533, 0.8627], ["O", 0.7516, 0.202, 0.9219], ["O", 0.1095, 0.9893, 0.9881], ["O", 0.8324, 0.0333, 0.1781], ["P", 0.7179, 0.4515, 0.3853], ["Ta", 0.1248, 0.7003, 0.1081], ["O", 0.2826, 0.0924, 0.6766], ["O", 0.4268, 0.5059, 0.478], ["O", 0.6322, 0.26, 0.7191], ["O", 0.3659, 0.201, 0.2411], ["O", 0.9351, 0.1339, 0.0124], ["O", 0.5398, 0.0905, 0.8017], ["O", 0.6252, 0.6169, 0.7077], ["O", 0.8453, 0.5556, 0.6541], ["Ta", 0.9913, 0.472, 0.9446], ["O", 0.0279, 0.8415, 0.8032], ["Ta", 0.9727, 0.9785, 0.0811], ["Ta", 0.7445, 0.6134, 0.8177], ["O", 0.2403, 0.0368, 0.269], ["O", 0.1944, 0.321, 0.671], ["O", 0.6637, 0.8949, 0.5042], ["O", 0.8403, 0.5031, 0.3959], ["Ta", 0.9172, 0.5858, 0.5109], ["Ta", 0.2597, 0.1966, 0.5619], ["O", 0.6504, 0.5228, 0.2999], ["O", 0.7374, 0.3257, 0.3505], ["O", 0.2216, 0.7513, 0.5536], ["O", 0.8953, 0.5868, 0.8929], ["Ta", 0.2537, 0.0509, 0.9817], ["O", 0.7032, 0.6714, 0.1241], ["O", 0.1516, 0.2241, 0.2984], ["O", 0.6224, 0.1454, 0.2695], ["O", 0.484, 0.309, 0.3972], ["O", 0.8608, 0.9131, 0.9743], ["Ta", 0.7043, 0.1097, 0.7796], ["O", 0.3557, 0.1279, 0.4537], ["Ta", 0.4816, 0.1341, 0.3484], ["Ta", 0.3836, 0.1351, 0.7943], ["O", 0.6617, 0.7604, 0.3343], ["O", 0.2095, 0.1723, 0.1053], ["O", 0.9297, 0.1626, 0.3472], ["Ta", 0.7816, 0.1574, 0.268], ["O", 0.355, 0.9877, 0.0855], ["O", 0.0334, 0.4827, 0.5621], ["O", 0.8067, 0.7525, 0.7739], ["O", 0.9638, 0.4026, 0.7518], ["O", 0.2406, 0.5549, 0.6494], ["O", 0.249, 0.7948, 0.1209], ["O", 0.0136, 0.6951, 0.4702], ["P", 0.106, 0.7324, 0.8144], ["O", 0.7051, 0.5159, 0.9602], ["Ta", 0.0714, 0.0863, 0.3586], ["O", 0.2454, 0.5697, 0.1697], ["O", 0.0068, 0.8144, 0.0929], ["O", 0.2375, 0.6124, 0.3773], ["O", 0.8359, 0.3358, 0.5943], ["O", 0.657, 0.4802, 0.4979], ["O", 0.5315, 0.5903, 0.0755], ["O", 0.7897, 0.2508, 0.1282], ["O", 0.0577, 0.6337, 0.7457], ["O", 0.0438, 0.0169, 0.2121], ["O", 0.2814, 0.828, 0.3373], ["Ta", 0.5351, 0.5697, 0.5907], ["P", 0.6745, 0.766, 0.4595], ["P", 0.273, 0.6818, 0.6458], ["O", 0.1357, 0.7053, 0.9324], ["O", 0.0428, 0.5511, 0.0674], ["O", 0.9027, 0.3421, 0.9836], ["O", 0.1244, 0.1477, 0.502], ["O", 0.7223, 0.0613, 0.6179], ["O", 0.342, 0.9901, 0.8605], ["O", 0.8686, 0.054, 0.7745], ["P", 0.8411, 0.2301, 0.0108], ["P", 0.3849, 0.3954, 0.4218], ["O", 0.0884, 0.7258, 0.2625], ["O", 0.7862, 0.7135, 0.501], ["P", 0.8484, 0.4184, 0.6872], ["O", 0.7682, 0.0504, 0.4109], ["Ta", 0.8574, 0.9019, 0.826], ["O", 0.4582, 0.9853, 0.2959], ["O", 0.505, 0.4325, 0.6736], ["O", 0.2289, 0.7488, 0.757], ["O", 0.4871, 0.795, 0.1886], ["O", 0.4262, 0.609, 0.2766]]}, "run_times": ["r²SCAN and HSE06 on the channel's crystal in our DFT code (8 atoms): 26 s on 16 vCPUs (Intel Xeon).", "melt, quench and vibrations of the glass with PET-MAD, 6 runs (105 atoms): 2,458 to 2,575 s each on 4 vCPUs (AMD EPYC).", "r²SCAN relaxation of the glass in our DFT code, 6 runs (105 atoms): 384 to 1,016 s each on 16 vCPUs (AMD EPYC, Intel Xeon).", "levels of the glass in our DFT code, once with HSE06 and twice with dielectric-dependent PBE0, 6 runs (105 atoms): 274 to 601 s each on 16 vCPUs (AMD EPYC, Intel Xeon).", "melt and quench of the insulator on the channel with PET-MAD, 10 runs (216 atoms): 609 to 1,135 s each on 16 vCPUs (AMD EPYC, Intel Xeon).", "r²SCAN relaxation of the stack in our DFT code, 10 runs (216 atoms): 138 to 379 s each on 16 vCPUs (AMD EPYC, Intel Xeon)."]}